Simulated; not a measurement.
{"formula": "LaNiC2", "space_group": "Amm2", "property": "relaxed structure and ground state", "method": {"name": "MS2", "program": "VASP 6.6.1", "in_general": "The crystal is relaxed with density functional theory in VASP, a plane-wave PAW code, using MS2, a meta-GGA functional, with spin. DFT starts from a learned potential's guess (PET-MAD or PET-OMat) where that lies near the starting structure, and from the starting structure too where the guess goes far. A few collinear magnetic orders are tried wherever a moment survives, and the relaxation keeps the starting symmetry unless such an order lowers it. All this is at 0 K, for perfectly ordered crystals, without zero-point energy, spin–orbit coupling, a Hubbard U or long-range dispersion forces. VASP gives the energies, forces and stresses, and our own optimiser moves the atoms and the cell, with the stress corrected for the finite cutoff. In our tests, runs on one structure settled in states up to 0.17 eV per atom apart, and volumes were up to 8% too small."}, "structure": {"cell": {"a": 3.976, "b": 4.493, "c": 6.133}, "sites": [["La", "2a", 0, 0, 0], ["Ni", "2b", 0.5, 0, 0.3904], ["C", "4e", 0.5, 0.151, 0.6961]], "relaxed_in": "MS2", "starting_structure": "a calculated one from the Materials Project", "before_relaxation": {"space_group": "Amm2", "cell": {"a": 3.997, "b": 4.539, "c": 6.119}, "sites": [["La", "2a", 0, 0, 0], ["Ni", "2b", 0.5, 0, 0.389], ["C", "4e", 0.5, 0.1496, 0.6991]]}}, "values": {"volume_Å3_per_atom": 13.7, "density_g_per_cm3": 6.72, "formation_energy_eV_per_atom": -0.219, "band_gap_eV": 0.0, "magnetic_order": "none"}, "notes_on_the_results": {"notes": ["Relaxed LaNiC₂: space group Amm2, 4 atoms in the primitive cell, 13.70 Å³ per atom, 6.72 g/cm³", "Neighbours: La has 8 C (4 at 2.80 and 4 at 2.81 Å), 6 Ni (4 at 3.07 and 2 at 3.11 Å) and 4 La at 3.80 Å. Ni has 4 C (2 at 1.97 and 2 at 1.99 Å) and 6 La (4 at 3.07 and 2 at 3.11 Å). C has 1 C at 1.36 Å, 2 Ni at 1.97 and 1.99 Å and 4 La (2 at 2.80 and 2 at 2.81 Å). The shortest Ni–Ni distance is 3.80 Å.", "Formation energy: −0.219 eV per atom, from double hcp La (space group P6_3/mmc), ferromagnetic fcc Ni (space group Fm-3m) and graphite (space group P6_3/mmc).", "Magnetism: no moments. No lower state came from starting with parallel or opposed spins.", "Band gap (MS2): none, so it is a metal. The density of states at the Fermi level, averaged over about 0.1 eV, is 0.50 per eV per atom."]}, "run_times": {"this_calculation": ["VASP, MS2 single point, 11 runs (light settings): from 84 s (4 atoms, 392 k-points) to 20 min (8 atoms, 240 k-points, spin-polarised) on 4 vCPUs (AMD EPYC), summing to 79 min.", "The learned potential PET-OMat, finite-difference Hessian to precondition DFT's relaxation, 2 runs (4 atoms): 8 to 9 s each on 4 vCPUs.", "VASP, MS2 relaxation (4 atoms, 384 k-points, 4 steps): 16 min on 4 vCPUs (AMD EPYC).", "VASP, MS2 relaxation (4 atoms, 2,016 k-points, 4 steps): 8.8 min on 16 vCPUs (AMD EPYC).", "VASP, MS2 single point with band energies (4 atoms, 800 k-points, bands at 332 k-points): 3.5 min on 16 vCPUs (AMD EPYC).", "Together these used 9.6 vCPU-hours."]}}